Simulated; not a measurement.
{"formula": "CsFeH3CP2O10", "space_group": "P2_1/c", "property": "orbital make-up of the electronic states", "method": {"name": "r²SCAN+U+rVV10 (U = 2.5 eV on Fe), with Löwdin's projections of the states", "program": "our DFT code", "known_error": "In our tests on eleven compounds of Cr to Ni, VASP's U, which acts on other orbitals than our DFT code's, gave the d states 1 to 9 points more of the valence edge, in one made the lowest empty state another band's, and moved the d states' centre up by up to 0.4 eV and the anion's p down by up to 0.6 in the five where those were compared, while another choice of orbitals often changes a share by 10 to 60% of itself."}, "notes": ["Our DFT code projects the states on free atoms' orbitals, made orthogonal by Löwdin's method, and our own script averages over energy, so counts and shares are approximate.", "A shell's centre is the mean energy of the middle 80% of its filled states, over all its element's atoms, and its marks are the means around their 10% and 90% points. Its count includes its share of the bonds, so a formally empty shell has one too.", "Energies are from the valence-band top, and states are counted down to −12 eV, or −17 for Cs 5p. A shell may have gaps between its marks, so its centre is a mean and needn't be a level. Weight in a distant band can pull a mark far out, and the centre too.", "The U lowers the filled states of the shell that it acts on and raises the empty ones, so these figures depend on its size.", "The shares of the highest filled and the lowest empty state are means over any states that are degenerate with them. Those within 0.3 eV can differ, since a flatter band nearby can outweigh that state.", "The rest of the states lies in shells that aren't named, such as most elements' outer s, or in no orbital, as between the atoms. Most metals' empty p shells aren't projected on, so their neighbours' counts and shares take in part of that weight.", "The empty d shell of Cs isn't projected on, so the other atoms' shares take in part of that weight.", "These states are calculated without spin–orbit coupling, which would split Cs 5p.", "The remaining notes are on the crystal's structure and ground state.", "In our tests on oxides, the gap in r²SCAN with a U missed measured ones by 0.5 eV on average, and was about as often too wide as too narrow.", "r²SCAN+U+rVV10 can choose the wrong magnetic order, or give one to a crystal that really has none."], "caution": "Some of these results are doubtful; see the notes after them.", "structure": {"cell": {"a": 7.948, "b": 10.256, "c": 12.721, "beta": 117.86}, "sites": [["Cs", "4e", 0.1216, 0.1831, 0.1606], ["Fe", "4e", 0.4503, 0.7355, 0.9972], ["H", "4e", 0.0794, 0.7128, 0.1381], ["H", "4e", 0.1509, -0.0053, 0.6077], ["H", "4e", 0.477, 0.022, 0.706], ["C", "4e", 0.3911, 0.0095, 0.9705], ["P", "4e", 0.2066, 0.0219, 0.4551], ["P", "4e", 0.3618, 0.695, 0.7187], ["O", "4e", 0.0043, 0.0704, 0.3761], ["O", "4e", 0.1399, 0.6986, 0.6469], ["O", "4e", 0.222, 0.6227, 0.9317], ["O", "4e", 0.252, 0.0386, 0.5908], ["O", "4e", 0.2927, 0.5914, 0.4549], ["O", "4e", 0.3305, 0.1235, 0.9431], ["O", "4e", 0.3526, 0.1034, 0.4398], ["O", "4e", 0.3978, 0.5435, 0.7264], ["O", "4e", 0.441, 0.7449, 0.341], ["O", "4e", 0.4557, 0.7388, 0.1533]], "relaxed_in": "r²SCAN+U+rVV10 (U = 2.5 eV on Fe)", "starting_structure": "a measured one from the Crystallography Open Database"}, "values": {"filled_shells": {"Cs 5p": {"electrons_per_atom": 6.0, "centre_eV": -5.68, "lower_mark_eV": -6.1, "upper_mark_eV": -4.5}, "Fe 3d": {"electrons_per_atom": 5.6, "centre_eV": -5.5, "lower_mark_eV": -7.6, "upper_mark_eV": -1.6}, "H 1s": {"electrons_per_atom": 0.4, "centre_eV": -7.7, "lower_mark_eV": -9.6, "upper_mark_eV": -4.8}, "C 2p": {"electrons_per_atom": 1.8, "centre_eV": -6.28, "lower_mark_eV": -10.5, "upper_mark_eV": -2.5}, "P 3p": {"electrons_per_atom": 1.1, "centre_eV": -5.37, "lower_mark_eV": -7.9, "upper_mark_eV": -2.6}, "O 2p": {"electrons_per_atom": 5.0, "centre_eV": -3.15, "lower_mark_eV": -7.3, "upper_mark_eV": -0.7}}, "shares_within_0.3_eV_of_the_valence_band_top_percent": {"O 2p": 84, "Fe 3d": 10, "C 2p": 2, "the rest": 4}, "shares_within_0.3_eV_of_the_conduction_band_bottom_percent": {"Fe 3d": 89, "O 2p": 8, "C 2p": 1, "P 3p": 1, "the rest": 1}, "shares_of_the_highest_filled_state_percent": {"O 2p": 83, "Fe 3d": 9, "C 2p": 3, "the rest": 5}, "shares_of_the_lowest_empty_state_percent": {"Fe 3d": 90, "O 2p": 8, "the rest": 1}}, "ground_state": {"method": "r²SCAN+U+rVV10", "program": "our DFT code", "energy_above_hull_meV_per_atom": 13, "magnetic_order": "antiferromagnetic"}, "notes_on_the_results": {"notes": ["What a shell has below the lowest energy that is counted, as in the 2s bands of N, O and F, is left out, so its count can be short. That limit may run through a band here, so the marks and centres of C 2p may depend on it.", "The highest energy at which Cs 5p holds most of the states is −5.65 eV, with no empty range between that and the next filled states."]}, "run_times": {"this_property": ["Our DFT code, r²SCAN+U+rVV10 single point with density of states (72 atoms, 36 k-points, 210-point k-mesh for the density of states, spin-polarised): 17 min on 16 vCPUs (AMD EPYC)."]}}